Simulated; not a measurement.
{"formula": "HfNbSn4", "space_group": "I4/mcm", "property": "electric field gradients and quadrupole couplings", "method": {"name": "r²SCAN", "program": "dft", "known_error": "In our tests on 74 crystals, 83 quadrupole couplings of various elements lay typically 10% from the measured ones, and within 25% four times in five, though small ones can be far off."}, "notes": ["The gradients are for atoms at rest. Vzz is the tensor's principal value of largest size. A coupling is the size of eQVzz/h, for the isotope's tabulated quadrupole moment Q (Stone, IAEA, INDC(NDS)-0833, 2021).", "Spin–orbit coupling is left out, which can move the gradients at and beside Hf and Sn. In our tests it moved some heavy elements' by next to nothing, and Bi's in Bi₂Se₃ by over half.", "The remaining notes are on the crystal's structure and ground state.", "r²SCAN puts grey tin, the reference for Sn, about 0.1 eV per atom too far below white tin, the metal (against the real difference in Mehl et al., arXiv:2010.07168). So a metal's formation energy can be about 0.1 eV too high for each Sn atom, as our fit to measured intermetallics also finds, with a wide scatter. That changes its energy above the hull only where elemental Sn is a competing phase."], "caution": "Some of these results are doubtful; see the notes after them.", "values": {"sites": {"Hf": {"Vzz_1e21_V_per_m2": -31.5, "asymmetry": 0.0, "isotope": "177Hf", "quadrupole_coupling_size_MHz": 2567, "highest_NQR_line_MHz": 550}, "Nb": {"Vzz_1e21_V_per_m2": -3.43, "asymmetry": 0.0, "Vzz_axis": "along c (towards a neighbouring Hf)", "isotope": "93Nb", "quadrupole_coupling_size_MHz": 26.5, "highest_NQR_line_MHz": 4.42}, "Sn": {"Vzz_1e21_V_per_m2": -23.7, "asymmetry": 0.25}}}, "structure": {"cell": {"a": 7.021, "c": 11.517}, "sites": [["Hf", "4c", 0, 0, 0], ["Nb", "4a", 0, 0, 0.25], ["Sn", "16l", 0.155, 0.655, 0.1359]], "relaxed_in": "r²SCAN", "starting_structure": "a calculated one from the Alexandria database"}, "ground_state": {"method": "r²SCAN", "program": "dft", "energy_above_hull_meV_per_atom": 61, "magnetic_order": "none"}, "notes_on_the_results": {"notes": ["By Löwdin's projections, Nb's d orbitals hold 4.54 electrons, and dxy + dx²−y² − (dxz + dyz)/2 − dz² is −0.23, with z along the axis of Vzz. These counts move charge from anions to cations, so they compare only between sites with like neighbours, and to about 0.03 electron. A positive imbalance makes Vzz more positive, but uneven p orbitals, which aren't counted, often outweigh it.", "At Hf and Sn, a coarser mesh of k-points may change the gradient by up to a quarter, or by 0.04 × 10²¹ V/m² where it is small."]}, "run_times": {"this_property": ["r²SCAN single point with electric field gradients (12 atoms, 9×9×9 k-mesh): 10 s on 16 vCPUs (AMD EPYC).", "r²SCAN single point with electric field gradients (12 atoms, 7×7×7 k-mesh): 48 s on 4 vCPUs (Intel Xeon).", "r²SCAN single point (12 atoms, 7×7×7 k-mesh): 59 s on 4 vCPUs (Intel Xeon).", "Together these used 9.8 vCPU-minutes."]}}